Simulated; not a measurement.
{"formula": "Sb8S3", "space_group": "R-3m", "property": "Bader charges", "method": {"name": "r²SCAN+rVV10, with Bader's analysis of the density", "program": "our DFT code", "known_error": "In our tests on over 100 crystals, our DFT code's and VASP's mean charges of an element differed by 0.01 e in the median, and by about 0.3 e at most, in perchlorates, where our DFT code's match a calculation with all the electrons."}, "notes": ["Sites are numbered by element in the order of the structure's list, and are given only where an element's atoms differ by 0.05 e or more.", "A Bader charge is not an oxidation state: in a salt it's usually smaller, and in an alloy it also counts how the atoms share the space.", "Our own script averages the atoms' charges, and gives any maximum of the density on a bond between two like atoms of a non-metal or metalloid to those atoms.", "Electrons between the atoms, as in an electride, count as an atom's unless the density has a maximum there.", "The values leave out spin–orbit coupling."], "caution": "The crystal's structure or ground state is in some doubt; see the notes after the results.", "values": {"mean_charges_e": {"Sb": 0.32, "S": -0.86}, "charges_of_unlike_sites_e": {"Sb1": 0.17, "Sb2": 0.02, "Sb3": 1.15, "Sb4": -0.04, "S1": -0.91, "S2": -0.83}, "mean_basin_volumes_Å3": {"Sb": 28.5, "S": 26.0}}, "structure": {"cell": {"a": 4.148, "c": 61.63}, "sites": [["Sb", "6c", 0, 0, 0.0873], ["Sb", "6c", 0, 0, 0.1795], ["Sb", "6c", 0, 0, 0.36], ["Sb", "6c", 0, 0, 0.4463], ["S", "3a", 0, 0, 0], ["S", "6c", 0, 0, 0.2854]], "relaxed_in": "r²SCAN+rVV10", "starting_structure": "a calculated one from the Alexandria database"}, "ground_state": {"method": "r²SCAN+rVV10", "program": "our DFT code", "energy_above_hull_meV_per_atom": 59, "magnetic_order": "none"}, "notes_on_the_results": {"notes": ["The remaining notes are on the crystal's structure and ground state.", "The ground state's bands, in r²SCAN+rVV10, touch or overlap only slightly, and that functional can close a real gap."]}, "run_times": {"this_property": ["Our DFT code, r²SCAN+rVV10 single point with Bader charges (11 atoms, 169 k-points): 30 s on 4 vCPUs (AMD EPYC)."]}}